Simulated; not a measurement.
{"formula": "Ba2CaF6", "space_group": "Immm", "property": "surface energy and band edges", "of": {"face": "(0 0 1)", "termination": "Ba, with 2 F at 0.12 Å beneath it as cut"}, "method": {"name": "r²SCAN on a slab, with HSE06 for the band edges that are marked so", "program": "dft", "known_error": "In our tests on ten faces, ionisation energies were on average 0.4 eV off in HSE06 and 0.8 in r²SCAN, and up to 1.1 and 1.7 too low (MgO), and seven faces' affinities 0.3 and 0.4 eV off on average, and up to 0.9 and 1.2; the surface energy is untested."}, "notes": ["The cut breaks 15.8 Ba–F (2.69 Å) bonds per nm², for the two new faces together.", "The slab is bare and stoichiometric. A learned potential (PET-OMat) chose its cut and starting positions, from which r²SCAN relaxed it, with its middle held. A reconstruction may have been missed.", "The remaining notes are on the crystal's structure and ground state.", "The gap of a halide in r²SCAN is typically 25 to 35% too narrow, by our tests."], "caution": "Some of these results are doubtful; see the notes after them.", "values": {"surface_energy_J_per_m2": 0.53, "ionisation_energy_eV": 6.42, "electron_affinity_eV": -0.87, "ionisation_energy_hse06_eV": 7.42, "electron_affinity_hse06_eV": -1.23, "tensile_surface_stress_averaged_over_directions_N_per_m": 0.6, "outer_atoms_move_out_from_slab_middle_A": {"Ba": -0.11}}, "structure": {"cell": {"a": 4.219, "b": 5.993, "c": 12.493}, "sites": [["Ba", "4i", 0, 0, 0.3368], ["Ca", "2a", 0, 0, 0], ["F", "4h", 0, 0.278, 0.5], ["F", "8l", 0, 0.2347, 0.1536]], "relaxed_in": "r²SCAN", "starting_structure": "a calculated one from the Alexandria database", "slab": {"atoms": 36, "thickness_A": 25.0, "surface_cell": {"a": 4.22, "b": 5.99, "gamma": 90.0}}}, "ground_state": {"method": "r²SCAN", "program": "dft", "energy_above_hull_meV_per_atom": 43, "magnetic_order": "none"}, "notes_on_the_results": {"notes": ["The slab's lowest empty level lies 1.1 eV below the crystal's conduction band. It isn't counted as a state of the face, since it is bound by under 0.7 eV, if at all, and so probably spreads into the vacuum.", "The gap is wider than any in our tests, so the band edges may be off by more than in those.", "Another cut of this face gives 0.54 J/m²."]}, "run_times": {"this_property": ["The learned potential PET-OMat, first guess at the structure, which DFT may not use (9 atoms): 13 s on 4 vCPUs (AMD EPYC).", "The learned potential PET-OMat, screening and relaxations of candidate slabs, 3 runs (at most 128 atoms): from 57 s (1 face) to 4.4 min (14 faces) on 16 vCPUs (Intel Xeon), summing to 6.4 min.", "r²SCAN relaxation in a fixed cell, 8 runs (cell with vacuum): from 10 s (27 atoms, 12 k-points, 4 steps) to 41 s (72 atoms, 8 k-points, 4 steps) on 16 vCPUs (AMD EPYC), summing to 3.1 min.", "r²SCAN single point, 10 runs: from 7 s (9 atoms, 80 k-points) to 41 s (36 atoms, 20 k-points, cell with vacuum) on 4 vCPUs, summing to 3.3 min.", "r²SCAN single point, 6 runs (cell with vacuum): from 9 s (36 atoms, 10 k-points) to 53 s (72 atoms, 10 k-points) on 16 vCPUs, summing to 2.4 min.", "r²SCAN single point with band energies, 4 runs (cell with vacuum): from 33 s (45 atoms, 9 k-points, bands at 13 k-points) to 73 s (72 atoms, 10 k-points, bands at 21 k-points) on 16 vCPUs (AMD EPYC), summing to 3.3 min.", "r²SCAN single point with band energies (9 atoms, 48 k-points, bands at 1 k-point): 6 s on 4 vCPUs (AMD EPYC).", "HSE06 single point with band energies (9 atoms, 48 k-points, bands at 5 k-points): 9 s on 16 vCPUs (AMD EPYC).", "HSE06 single point, 4 runs (cell with vacuum): from 15 s (27 atoms, 9 k-points) to 87 s (36 atoms, 9 k-points) on 16 vCPUs, summing to 3.4 min.", "Together these used 5.2 vCPU-hours.", "These runs were for 4 cuts of its faces together."]}}